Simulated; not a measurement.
{"formula": "Ba2V3O9", "space_group": "P2_1", "property": "surface energy and band edges", "of": {"face": "(1 0 -1)", "termination": "O (out of BaO), with Ba (out of BaO) at 0.42 Å and O at 0.61 Å beneath it as cut"}, "method": {"name": "r²SCAN on a slab, with HSE06 for the band edges that are marked so", "program": "dft", "known_error": "Magnets with a gap are untested, and on ten faces of other crystals ionisation energies were on average 0.8 eV too low in r²SCAN and 0.4 eV off in HSE06, and up to 1.7 and 1.1 too low."}, "notes": ["The slab was started in the crystal's magnetic order, and no other was tried at the face.", "The band edges are the crystal's own, and leave out the face's states in the gap.", "The moments are sizes, for each element's outermost atoms, however deep those lie. Each is within a sphere whose radius is about 0.4 of its atom's shortest bond, so a change in that bond at the face changes the value by that alone.", "The cut isn't flat, but goes round some atoms.", "The cut breaks 17.7 Ba–O (2.67 to 3.17 Å) bonds per nm², for the two new faces together.", "The slab's atoms weren't shaken in DFT, so any distortion that orders the orbitals at the face may have been missed. In our tests with a U on six faces whose ions have a choice of orbitals, shaking lowered two surface energies, by 12 and 23%.", "The slab is bare and stoichiometric. A learned potential (PET-OMat) chose its cut and starting positions, from which r²SCAN relaxed it, with its middle held. A reconstruction may have been missed.", "The remaining notes are on the crystal's structure and ground state.", "r²SCAN can choose the wrong magnetic order, or give one to a crystal that really has none."], "caution": "Some of these results are doubtful; see the notes after them.", "values": {"surface_energy_J_per_m2": 0.73, "ionisation_energy_eV": 4.78, "electron_affinity_eV": 3.61, "ionisation_energy_hse06_eV": 6.29, "electron_affinity_hse06_eV": 3.0, "gap_at_face_eV": 0.84, "filled_surface_states_above_valence_top_eV": 0.33, "tensile_surface_stress_averaged_over_directions_N_per_m": 0.7, "outer_atoms_move_out_from_slab_middle_A": {"O": -0.05}, "moment_within_spheres_of_topmost_atoms_μB": {"V": 0.0}, "their_moment_within_spheres_in_the_crystal_μB": {"V": 0.0}}, "structure": {"cell": {"a": 8.336, "b": 5.882, "c": 9.364, "beta": 114.54}, "sites": [["Ba", "2a", 0.2044, 0, 0.09], ["Ba", "2a", 0.2037, 0.5317, 0.7324], ["V", "2a", 0.0839, 0.5011, 0.309], ["V", "2a", 0.4861, 0.506, 0.1837], ["V", "2a", 0.4761, 0.2271, 0.4905], ["O", "2a", 0.0096, 0.7383, 0.2005], ["O", "2a", 0.0182, 0.2818, 0.181], ["O", "2a", 0.0163, 0.964, 0.5717], ["O", "2a", 0.2771, 0.5125, 0.0493], ["O", "2a", 0.3231, 0.5055, 0.4254], ["O", "2a", 0.3375, 0.0123, 0.4247], ["O", "2a", 0.3786, 0.9901, 0.9065], ["O", "2a", 0.4822, 0.7599, 0.7014], ["O", "2a", 0.4743, 0.2539, 0.7015]], "relaxed_in": "r²SCAN", "starting_structure": "a measured one from the Crystallography Open Database", "slab": {"atoms": 84, "thickness_A": 22.2, "surface_cell": {"a": 5.88, "b": 9.61, "gamma": 90.0}}}, "ground_state": {"method": "r²SCAN", "program": "dft", "energy_above_hull_meV_per_atom": 3, "magnetic_order": "antiferromagnetic"}, "notes_on_the_results": {"notes": ["In r²SCAN+U (U = 1 eV on V) the crystal has a gap of 1.69 eV. Here it's relaxed and cut without the U, since our slabs can't be started from the orbitals that it fills with one. The slab's d or f electrons may still have settled in other orbitals than the crystal's, which isn't checked directly.", "The remaining notes are on the crystal's structure and ground state.", "Without a U, the gap in r²SCAN of a compound with moments on an open d shell can be several times too narrow."]}, "run_times": {"this_property": ["The learned potential PET-OMat, first guess at the structure, which DFT may not use (28 atoms): 13 s on 4 vCPUs (AMD EPYC).", "The learned potential PET-OMat, screening and relaxations of candidate slabs, 4 runs: from 4.0 min (at most 96 atoms, 1 face) to 14 min (at most 96 atoms, 12 faces) on 16 vCPUs (AMD EPYC), summing to 33 min.", "r²SCAN relaxation in a fixed cell, 6 runs (spin-polarised, cell with vacuum): from 9.2 min (56 atoms, 6 k-points, 10 steps) to 29 min (84 atoms, 12 k-points, 5 steps) on 16 vCPUs, summing to 98 min.", "r²SCAN single point, 13 runs (spin-polarised): from 47 s (28 atoms, 48 k-points) to 15 min (84 atoms, 15 k-points, cell with vacuum) on 16 vCPUs, summing to 52 min.", "r²SCAN single point with band energies, 4 runs (spin-polarised): from 36 s (28 atoms, 24 k-points, bands at 1 k-point) to 47 min (84 atoms, 12 k-points, bands at 29 k-points, cell with vacuum) on 16 vCPUs (Intel Xeon), summing to 1.8 h.", "HSE06 single point with band energies (28 atoms, 24 k-points, bands at 3 k-points, spin-polarised): 16 min on 16 vCPUs (AMD EPYC).", "HSE06 single point, 3 runs (56 atoms, 6 k-points, spin-polarised, cell with vacuum): 51 min to 1.8 h each on 16 vCPUs (AMD EPYC), summing to 3.5 h.", "Together these used 138 vCPU-hours.", "These runs were for 3 cuts of its faces together."]}}